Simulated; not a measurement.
{"formula": "Sr6Y2Al4O15", "space_group": "C2", "property": "phonon spectrum", "method": {"name": "harmonic phonons by finite displacements in r²SCAN", "program": "The DFT code for the forces and phonopy 4.13 for the interpolation, with our own scripts for the force constants and sums", "known_error": "In our tests of r²SCAN on insulators without moments, the highest optical frequency at Γ, without any longitudinal shift, was typically 1.3% from the measured one (91 crystals) and the entropy at 298 K 1.2% (62), with nine in ten within about 6 and 4%, but one soft polar mode was 30% too low."}, "notes": ["The force constants are from frozen waves at 6 distinct wavevectors, on a superlattice that is at least 11 Å across.", "The LO–TO splitting is from Born charges and ε∞ found by perturbation theory with r²SCAN.", "The optical frequencies at Γ are without the shift of the longitudinal modes.", "The sums over the modes are given whether or not the crystal survives to each temperature, and leave out anharmonicity and thermal expansion.", "An instability between the calculated wavevectors could be missed, as could a weak one to a uniform strain.", "The Debye temperature is that of a Debye spectrum with the same mean frequency, and can lie far from the usual one, which rests on the sound waves.", "The dispersion's lines are in the reciprocal axes of the conventional cell, and run from Γ up to the wave that doubles the primitive cell. A point with * is interpolated, which is least sure for the lowest branches, and can make a real mode imaginary. At ζ = 0 the longitudinal modes have their shift for that direction.", "Wavevectors q are in the reciprocal axes of the conventional cell.", "The remaining notes are on the crystal's structure and ground state.", "The gap in r²SCAN is typically 20 to 30% too narrow, by our tests."], "values": {"has_imaginary_modes": false, "highest_frequency_cm-1": 928, "optical_frequencies_at_gamma_cm-1": [59, 64, 66, 73, 78, 88, 89, 94, 95, 106, 110, 110, 116, 127, 135, 139, 149, 150, 157, 158, 164, 166, 170, 178, 180, 186, 191, 199, 203, 213, 214, 218, 221, 232, 235, 247, 256, 257, 274, 278, 296, 296, 306, 306, 330, 347, 350, 353, 356, 362, 366, 399, 413, 427, 432, 442, 445, 456, 461, 473, 481, 487, 557, 689, 699, 713, 718, 724, 730, 733, 745, 753, 756, 779, 783, 818, 836, 910], "highest_longitudinal_frequency_at_gamma_cm-1": 928, "frequencies_at_zone_boundary_cm-1": {"q = (1, 0, 0)": [44, 56, 62, 65, 66, 70, 70, 80, 81, 89, 97, 98, 108, 114, 115, 123, 125, 130, 131, 143, 150, 150, 163, 165, 167, 167, 171, 184, 186, 187, 195, 202, 211, 220, 226, 231, 232, 235, 248, 256, 260, 282, 285, 301, 304, 311, 314, 332, 346, 348, 357, 360, 366, 368, 400, 428, 429, 441, 447, 448, 461, 467, 471, 484, 497, 556, 696, 710, 713, 720, 722, 734, 735, 745, 745, 771, 781, 803, 835, 856, 910], "q = (0, 0, 1/2)": [47, 52, 58, 60, 68, 70, 79, 90, 91, 93, 98, 100, 109, 115, 116, 118, 123, 127, 130, 135, 144, 149, 157, 164, 164, 170, 177, 184, 186, 190, 194, 209, 218, 224, 229, 230, 238, 242, 251, 258, 268, 271, 293, 311, 313, 315, 323, 331, 338, 343, 348, 360, 372, 372, 414, 427, 431, 443, 444, 452, 457, 461, 474, 481, 493, 539, 686, 700, 705, 717, 719, 724, 730, 753, 758, 777, 795, 804, 832, 846, 928], "q = (1, 0, 1/2)": [51, 52, 67, 71, 74, 76, 82, 84, 88, 90, 91, 99, 104, 108, 116, 117, 124, 124, 135, 137, 157, 160, 161, 165, 169, 169, 176, 185, 188, 190, 198, 199, 208, 219, 223, 224, 240, 242, 247, 251, 257, 284, 300, 304, 309, 319, 319, 323, 333, 337, 354, 362, 365, 366, 425, 429, 437, 443, 453, 455, 460, 461, 470, 478, 492, 535, 690, 690, 711, 718, 720, 724, 729, 753, 763, 767, 796, 803, 835, 857, 923], "q = (1/2, 1/2, 1/2)": [55, 60, 63, 70, 78, 85, 87, 91, 99, 100, 107, 111, 117, 121, 123, 129, 129, 136, 140, 146, 152, 160, 162, 165, 170, 181, 195, 196, 204, 209, 212, 215, 224, 226, 231, 234, 240, 243, 256, 262, 268, 274, 276, 284, 293, 309, 315, 328, 334, 345, 351, 356, 358, 368, 419, 420, 434, 438, 441, 444, 462, 472, 480, 487, 497, 530, 683, 688, 694, 713, 735, 740, 743, 754, 756, 760, 800, 810, 841, 849, 915], "q = (1/2, 1/2, 0)": [58, 62, 66, 72, 76, 84, 89, 90, 97, 102, 105, 112, 115, 119, 125, 128, 137, 140, 143, 145, 152, 158, 163, 164, 172, 182, 187, 193, 200, 203, 207, 213, 224, 226, 235, 238, 242, 253, 256, 262, 263, 268, 279, 282, 287, 304, 307, 316, 325, 334, 336, 361, 365, 381, 400, 416, 432, 441, 447, 453, 456, 461, 482, 495, 503, 549, 687, 693, 701, 719, 734, 741, 747, 756, 760, 763, 789, 807, 820, 849, 908]}, "dispersion_cm-1": {"(ζ, 0, 0)": {"ζ = 0": [0, 0, 0, 59, 64, 68, 73, 78, 88, 90, 94, 106, 107, 110, 110, 116, 128, 135, 140, 149, 150, 157, 158, 164, 167, 177, 180, 186, 191, 193, 199, 203, 213, 215, 221, 224, 232, 240, 248, 256, 260, 278, 283, 296, 306, 306, 329, 330, 347, 351, 356, 362, 365, 373, 399, 413, 430, 435, 445, 456, 461, 473, 478, 484, 487, 557, 699, 711, 713, 719, 724, 730, 735, 745, 753, 756, 783, 818, 823, 856, 910], "ζ = 1/2*": [31, 36, 54, 59, 64, 67, 75, 78, 81, 88, 94, 98, 102, 111, 117, 120, 129, 135, 136, 146, 151, 156, 162, 165, 166, 171, 176, 182, 187, 192, 199, 203, 207, 220, 223, 229, 234, 239, 244, 256, 261, 280, 285, 297, 304, 309, 319, 338, 342, 350, 356, 363, 367, 369, 399, 422, 429, 437, 446, 451, 464, 470, 473, 484, 493, 556, 697, 710, 714, 719, 723, 732, 736, 746, 747, 765, 782, 809, 831, 856, 910], "ζ = 1": [44, 56, 62, 65, 66, 70, 70, 80, 81, 89, 97, 98, 108, 114, 115, 123, 125, 130, 131, 143, 150, 150, 163, 165, 167, 167, 171, 184, 186, 187, 195, 202, 211, 220, 226, 231, 232, 235, 248, 256, 260, 282, 285, 301, 304, 311, 314, 332, 346, 348, 357, 360, 366, 368, 400, 428, 429, 441, 447, 448, 461, 467, 471, 484, 497, 556, 696, 710, 713, 720, 722, 734, 735, 745, 745, 771, 781, 803, 835, 856, 910]}, "(0, ζ, 0)": {"ζ = 0": [0, 0, 0, 62, 64, 66, 74, 78, 89, 89, 95, 98, 108, 110, 110, 125, 127, 139, 149, 149, 153, 158, 158, 166, 170, 174, 178, 181, 187, 191, 200, 203, 213, 214, 218, 225, 235, 241, 247, 257, 274, 278, 296, 296, 304, 306, 328, 337, 348, 350, 353, 361, 363, 365, 399, 415, 427, 432, 442, 455, 456, 461, 479, 481, 487, 557, 689, 701, 718, 721, 730, 733, 742, 750, 753, 779, 780, 795, 836, 848, 910], "ζ = 1/2*": [57, 64, 65, 72, 76, 85, 90, 92, 98, 100, 106, 106, 113, 124, 124, 127, 139, 140, 144, 148, 155, 156, 163, 163, 172, 183, 188, 191, 199, 204, 207, 213, 221, 224, 234, 240, 245, 251, 258, 261, 264, 269, 276, 284, 287, 303, 306, 317, 326, 333, 336, 361, 365, 380, 400, 417, 431, 444, 448, 448, 457, 461, 482, 494, 504, 549, 686, 694, 700, 720, 734, 742, 747, 757, 758, 763, 793, 800, 824, 848, 908], "ζ = 1": [44, 56, 62, 65, 66, 70, 70, 80, 81, 89, 97, 98, 108, 114, 115, 123, 125, 130, 131, 143, 150, 150, 163, 165, 167, 167, 171, 184, 186, 187, 195, 202, 211, 220, 226, 231, 232, 235, 248, 256, 260, 282, 285, 301, 304, 311, 314, 332, 346, 348, 357, 360, 366, 368, 400, 428, 429, 441, 447, 448, 461, 467, 471, 484, 497, 556, 696, 710, 713, 720, 722, 734, 735, 745, 745, 771, 781, 803, 835, 856, 910]}, "(0, 0, ζ)": {"ζ = 0": [0, 0, 0, 59, 64, 66, 73, 78, 88, 89, 94, 96, 106, 110, 110, 116, 127, 135, 140, 150, 151, 157, 159, 164, 170, 173, 180, 186, 187, 194, 199, 210, 213, 215, 221, 225, 232, 235, 253, 256, 269, 278, 294, 296, 306, 306, 322, 329, 347, 351, 354, 356, 362, 366, 413, 425, 430, 441, 445, 455, 461, 467, 473, 481, 487, 557, 692, 699, 713, 718, 724, 731, 739, 745, 756, 778, 783, 807, 818, 841, 928], "ζ = 1/4*": [34, 40, 54, 59, 69, 71, 72, 82, 87, 92, 93, 100, 102, 107, 113, 116, 127, 130, 136, 145, 146, 149, 160, 167, 169, 177, 178, 180, 186, 194, 200, 207, 214, 221, 225, 229, 230, 237, 247, 260, 269, 279, 292, 305, 306, 311, 316, 336, 343, 345, 347, 364, 366, 374, 414, 427, 431, 433, 446, 454, 462, 467, 472, 484, 487, 549, 690, 699, 711, 718, 722, 724, 732, 753, 758, 778, 788, 806, 826, 843, 928], "ζ = 1/2": [47, 52, 58, 60, 68, 70, 79, 90, 91, 93, 98, 100, 109, 115, 116, 118, 123, 127, 130, 135, 144, 149, 157, 164, 164, 170, 177, 184, 186, 190, 194, 209, 218, 224, 229, 230, 238, 242, 251, 258, 268, 271, 293, 311, 313, 315, 323, 331, 338, 343, 348, 360, 372, 372, 414, 427, 431, 443, 444, 452, 457, 461, 474, 481, 493, 539, 686, 700, 705, 717, 719, 724, 730, 753, 758, 777, 795, 804, 832, 846, 928]}}, "density_of_states": {"bin_width_cm-1": 50, "percent_of_modes": [1, 12, 13, 12, 11, 7, 8, 4, 7, 7, 1, 0, 0, 3, 6, 5, 3, 0, 1]}, "mean_frequency_cm-1": 340, "mean_frequency_by_element_cm-1": {"Sr": 127, "Y": 208, "Al": 491, "O": 402}, "debye_temperature_of_the_mean_frequency_K": 652, "widest_gap_cm-1": 126, "branch_groups": [{"branches": 54, "range_cm-1": [0, 381], "kinetic_energy_percent": {"O": 49, "Sr": 33, "Y": 11}}, {"branches": 11, "range_cm-1": [399, 504], "kinetic_energy_percent": {"O": 64, "Al": 31}}, {"branches": 1, "range_cm-1": [530, 557], "kinetic_energy_percent": {"Al": 65, "O": 34}}, {"branches": 14, "range_cm-1": [683, 862], "kinetic_energy_percent": {"O": 72, "Al": 28}}, {"branches": 1, "range_cm-1": [908, 928], "kinetic_energy_percent": {"O": 84, "Al": 16}}], "zero_point_energy_meV_per_atom": 63.2, "vibrational_free_energy_meV_per_atom": {"50 K": 63, "100 K": 61, "200 K": 49, "298 K": 30, "600 K": -67, "1000 K": -250}, "vibrational_entropy_J_per_K_mol_atoms": {"50 K": 2.0, "100 K": 6.6, "200 K": 15.5, "298 K": 22.6, "600 K": 37.6, "1000 K": 49.8}, "isochoric_heat_capacity_J_per_K_mol_atoms": {"50 K": 4.1, "100 K": 9.6, "200 K": 16.1, "298 K": 19.4, "600 K": 23.1, "1000 K": 24.2}, "isochoric_specific_heat_at_298_K_J_per_g_K": 0.498, "mean_on_site_force_constant_N_per_m": {"Sr": 108, "Y": 278, "Al": 464, "O": 203}, "rms_displacement_along_one_axis_at_298_K_Å": {"Sr": 0.097, "Y": 0.067, "Al": 0.067, "O": 0.105}, "rms_displacement_along_one_axis_at_0_K_Å": {"Sr": 0.043, "Y": 0.034, "Al": 0.042, "O": 0.063}, "rms_displacement_by_axis_at_298_K_Å": {"Sr": {"a": 0.096, "b": 0.109, "c": 0.086}, "Y": {"a": 0.065, "b": 0.067, "c": 0.069}, "Al": {"a": 0.069, "b": 0.066, "c": 0.064}, "O": {"a": 0.103, "b": 0.109, "c": 0.102}}}, "structure": {"cell": {"a": 17.579, "b": 5.732, "c": 7.698, "beta": 90.75}, "sites": [["Sr", "2a", 0, 0, 0], ["Sr", "2b", 0, 0.9354, 0.5], ["Sr", "4c", 0.1591, 0.5645, 0.9672], ["Sr", "4c", 0.1733, 0.5452, 0.5043], ["Y", "4c", 0.157, 0.0405, 0.2463], ["Al", "4c", 0.013, 0.5006, 0.2267], ["Al", "4c", 0.1907, 0.0522, 0.7561], ["O", "2a", 0, 0.5041, 0], ["O", "4c", 0.0432, 0.216, 0.272], ["O", "4c", 0.0706, 0.6139, 0.6918], ["O", "4c", 0.0883, 0.7041, 0.2589], ["O", "4c", 0.1371, 0.0327, 0.9482], ["O", "4c", 0.1591, 0.0401, 0.5372], ["O", "4c", 0.2399, 0.3199, 0.7668], ["O", "4c", 0.2394, 0.3292, 0.227]], "relaxed_in": "r²SCAN", "starting_structure": "a calculated one from the Materials Project"}, "ground_state": {"method": "r²SCAN", "program": "dft", "energy_above_hull_meV_per_atom": 0, "magnetic_order": "none"}, "notes_on_the_results": {"notes": ["The zone's boundary is listed only where a wave doubles the cell. The softest mode there has 77% of its kinetic energy on Sr and 13% on Y, and moves the atoms mostly along b. Sr moves furthest."]}, "run_times": {"this_property": ["r²SCAN single point (27 atoms, 48 k-points): 53 s on 4 vCPUs (AMD EPYC).", "r²SCAN single point, 370 runs: from 13 s (27 atoms, 48 k-points) to 84 s (54 atoms, 24 k-points) on 16 vCPUs, summing to 3.1 h.", "r²SCAN DFPT permittivity and Born charges with their ground state (27 atoms, 24 k-points, further k-points of its own for the field's response): 22 s on 16 vCPUs (AMD EPYC).", "phonopy, phonon spectrum and thermal properties from given force constants (27 atoms): 33 s on 4 vCPUs (Intel Xeon).", "phonopy, phonon density of states from given force constants (27 atoms): 11 s on 4 vCPUs (Intel Xeon).", "phonopy, phonon dispersion from given force constants (27 atoms): 2 s on 4 vCPUs (Intel Xeon).", "Together these used 49 vCPU-hours."]}}